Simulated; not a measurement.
{"formula": "La2YSb3", "space_group": "P-3m1", "property": "orbital make-up of the electronic states", "method": {"name": "r²SCAN+rVV10, with Löwdin's projections of the states", "program": "our DFT code", "known_error": "In our tests on 61 crystals, our DFT code and VASP agreed within 0.05 eV on a centre and 1 point on a share nine times in ten, but another choice of orbitals often changes a share by 10 to 60% of itself, and typically moves a centre by 0.1 eV, or by 0.3 for an early metal's d and 0.7 for a metal's p."}, "notes": ["Our DFT code projects the states on free atoms' orbitals, made orthogonal by Löwdin's method, and our own script averages over energy, so counts and shares are approximate.", "A shell's centre is the mean energy of the middle 80% of its filled states, over all its element's atoms, and its marks are the means around their 10% and 90% points. Its count includes its share of the bonds, so a formally empty shell has one too.", "Energies are from the Fermi level, and states are counted down to −12 eV, or −17 for La 5d, Y 4d, Sb 5s and Sb 5p. A shell may have gaps between its marks, so its centre is a mean and needn't be a level. Weight in a distant band can pull a mark far out, and the centre too.", "Densities of states are of both spins, and are converged to about 5%, except beside narrow peaks and in dips. Those at the Fermi level are averaged over about 0.1 eV, so beside a steep edge they take in its tail.", "The rest of the states lies in shells that aren't named, such as most elements' outer s, or in no orbital, as between the atoms. Most metals' empty p shells aren't projected on, so their neighbours' counts and shares take in part of that weight.", "The d shells of La and Y are wide enough to take in part of the neighbours' states, so their weight in the filled states and at the Fermi level can be too high.", "The f shell of La is empty in the free atom, so its count is mixed in from other states, and its weight in the filled states and at the Fermi level depends much on the projection.", "These states are calculated without spin–orbit coupling, which would split Sb 5p."], "values": {"filled_shells": {"La 5d": {"electrons_per_atom": 2.0, "centre_eV": null, "lower_mark_eV": null, "upper_mark_eV": -1.0}, "La 4f": {"electrons_per_atom": 0.2, "centre_eV": -1.26, "lower_mark_eV": -3.8, "upper_mark_eV": -0.5}, "Y 4d": {"electrons_per_atom": 1.9, "centre_eV": null, "lower_mark_eV": null, "upper_mark_eV": -1.0}, "Sb 5s": {"electrons_per_atom": 1.5, "centre_eV": -8.65, "lower_mark_eV": -9.1, "upper_mark_eV": -8.1}, "Sb 5p": {"electrons_per_atom": 3.8, "centre_eV": -1.82, "lower_mark_eV": -3.0, "upper_mark_eV": -0.9}}, "states_at_the_fermi_level_per_eV_per_atom": 0.095, "mean_states_per_eV_per_atom_in_ranges_from_the_fermi_level": {"−1.5 to 0 eV": 0.69, "−0.3 to 0 eV": 0.087, "0 to 0.3 eV": 0.092, "0 to 1.5 eV": 0.32}, "shares_at_the_fermi_level_percent": {"Sb 5p": 40, "La 5d": 34, "Y 4d": 14, "La 4f": 8, "the rest": 2}, "states_at_the_fermi_level_per_eV_per_atom_of_its_element": {"La 5d": 0.098, "La 4f": 0.024, "Y 4d": 0.082, "Sb 5s": 0.0, "Sb 5p": 0.077}}, "structure": {"cell": {"a": 4.539, "c": 11.104}, "sites": [["La", "2d", "1/3", "2/3", 0.3271], ["Y", "1a", 0, 0, 0], ["Sb", "1b", 0, 0, 0.5], ["Sb", "2d", "1/3", "2/3", 0.845]], "relaxed_in": "r²SCAN+rVV10", "starting_structure": "a calculated one from the Open Quantum Materials Database"}, "ground_state": {"method": "r²SCAN+rVV10", "program": "our DFT code", "energy_above_hull_meV_per_atom": 6, "magnetic_order": "none"}, "notes_on_the_results": {"notes": ["Part of La 5d lies far down, among the s bands, which pull its lower mark down to −7.2 eV, and can pull its centre too, which comes out at −2.19 eV, so neither is given as a value.", "Part of Y 4d lies far down, among the s bands, which pull its lower mark down to −7.2 eV, and can pull its centre too, which comes out at −2.17 eV, so neither is given as a value.", "Within 1.5 eV of the Fermi level the density of states, per eV and atom and averaged over about 0.1 eV, is highest (1.72) at −1.45 eV. It stays above half of that from −2.03 to −0.98 eV, which reaches beyond those 1.5 eV. Within 1.5 eV of the Fermi level it is lowest (0.077) at −0.05 eV."]}, "run_times": {"this_property": ["Our DFT code, r²SCAN+rVV10 single point with density of states (6 atoms, 324 k-points, 1,734-point k-mesh for the density of states): 15 s on 16 vCPUs (AMD EPYC)."]}}